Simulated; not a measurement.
{"formula": "Y2AuS", "space_group": "Cmcm", "property": "orbital make-up of the electronic states", "method": {"name": "r²SCAN, with Löwdin's projections of the states", "program": "our DFT code", "known_error": "In our tests on 61 crystals, our DFT code and VASP agreed within 0.05 eV on a centre and 1 point on a share nine times in ten, but another choice of orbitals often changes a share by 10 to 60% of itself, and typically moves a centre by 0.1 eV, or by 0.3 for an early metal's d and 0.7 for a metal's p."}, "notes": ["Our DFT code projects the states on free atoms' orbitals, made orthogonal by Löwdin's method, and our own script averages over energy, so counts and shares are approximate.", "A shell's centre is the mean energy of the middle 80% of its filled states, over all its element's atoms, and its marks are the means around their 10% and 90% points. Its count includes its share of the bonds, so a formally empty shell has one too.", "Energies are from the Fermi level, and states are counted down to −12 eV, or −17 for Y 4d and S 3p. A shell may have gaps between its marks, so its centre is a mean and needn't be a level. Weight in a distant band can pull a mark far out, and the centre too.", "Densities of states are of both spins, and are converged to about 5%, except beside narrow peaks and in dips. Those at the Fermi level are averaged over about 0.1 eV, so beside a steep edge they take in its tail.", "The rest of the states lies in shells that aren't named, such as most elements' outer s, or in no orbital, as between the atoms. Most metals' empty p shells aren't projected on, so their neighbours' counts and shares take in part of that weight.", "The d shell of Y is wide enough to take in part of the neighbours' states, so its weight in the filled states and at the Fermi level can be too high.", "These states are calculated without spin–orbit coupling, which would split Au 5d."], "values": {"filled_shells": {"Y 4d": {"electrons_per_atom": 2.1, "centre_eV": -3.04, "lower_mark_eV": null, "upper_mark_eV": -0.3}, "Au 5d": {"electrons_per_atom": 9.5, "centre_eV": -5.27, "lower_mark_eV": -6.1, "upper_mark_eV": -4.3}, "S 3p": {"electrons_per_atom": 4.7, "centre_eV": -5.23, "lower_mark_eV": -6.2, "upper_mark_eV": -4.3}}, "states_at_the_fermi_level_per_eV_per_atom": 0.47, "mean_states_per_eV_per_atom_in_ranges_from_the_fermi_level": {"−1.5 to 0 eV": 0.46, "−0.3 to 0 eV": 0.48, "0 to 0.3 eV": 0.48, "0 to 1.5 eV": 0.63}, "shares_at_the_fermi_level_percent": {"Y 4d": 74, "Au 5d": 3, "S 3p": 3, "the rest": 20}, "states_at_the_fermi_level_per_eV_per_atom_of_its_element": {"Y 4d": 0.7, "Au 5d": 0.065, "S 3p": 0.051}}, "structure": {"cell": {"a": 3.923, "b": 22.583, "c": 4.119}, "sites": [["Y", "4c", 0, 0.0707, 0.25], ["Y", "4c", 0, 0.3142, 0.25], ["Au", "4c", 0, 0.4538, 0.25], ["S", "4c", 0, 0.1928, 0.25]], "relaxed_in": "r²SCAN", "starting_structure": "a calculated one from the Alexandria database"}, "ground_state": {"method": "r²SCAN", "program": "our DFT code", "energy_above_hull_meV_per_atom": 5, "magnetic_order": "none"}, "notes_on_the_results": {"notes": ["Part of Y 4d lies far down, among the s bands, which pull its lower mark down to −7.8 eV, so that isn't given as a value.", "Within 1.5 eV of the Fermi level the density of states, per eV and atom and averaged over about 0.1 eV, is highest (0.81) at −0.85 eV. Within 1.5 eV of the Fermi level it is lowest (0.13) at the lower end of that range."]}, "run_times": {"this_property": ["Our DFT code, r²SCAN single point with density of states (8 atoms, 9×9×9 k-mesh, 4,624-point k-mesh for the density of states): 47 s on 16 vCPUs (AMD EPYC)."]}}